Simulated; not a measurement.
{"formula": "Rb3MoO3F3", "space_group": "R3", "property": "effective masses", "method": {"name": "r²SCAN without spin–orbit coupling or phonons, as the bare bands' conductivity masses, averaged over each edge's carriers at 300 K", "program": "The DFT code and BoltzTraP2 26.3.1"}, "notes": ["A carrier's mass is the harmonic mean over directions.", "The distance to the next band is the least at one k-point, among the states within 0.1 eV of the edge.", "A density-of-states mass gives the effective density of states at 300 K, and can lie under the conductivity mass where a band isn't parabolic.", "Values are capped at 50 mₑ. A heavier mass is only rough, and the interpolation's noise can make it far too light.", "Coordinates of k are in the reciprocal axes of the conventional cell.", "The remaining notes are on the crystal's structure and ground state.", "In a wide-gap oxide of Ti, V, Nb, Ta, Mo or W, the gap in r²SCAN is typically 0 to 15% below the measured edge of absorption, by our tests."], "caution": "Some of these results are doubtful; see the notes after them.", "values": {"electron_mass_mₑ": 4.7, "electron_masses_by_direction_mₑ": {"in the ab plane": 4.2, "along c": 6.4}, "electron_density_of_states_mass_mₑ": 3.8, "effective_density_of_conduction_states_at_300_K_per_cm3": 1.8e+20, "conduction_bottom_at": "zone-boundary point k = (0, 0, 1.5)", "distance_to_the_next_conduction_band_eV": 0.23, "hole_mass_mₑ": "over 50", "hole_masses_by_direction_mₑ": {"in the ab plane": "over 50", "along c": "over 50"}, "hole_density_of_states_mass_mₑ": 36, "effective_density_of_valence_states_at_300_K_per_cm3": 5.5e+21, "valence_top_at": "Γ", "distance_to_the_next_valence_band_eV": 0.14}, "structure": {"cell": {"a": 6.48, "c": 15.653}, "sites": [["Rb", "3a", 0, 0, 0], ["Rb", "3a", 0, 0, 0.2435], ["Rb", "3a", 0, 0, 0.5038], ["Mo", "3a", 0, 0, 0.7535], ["O", "9b", 0.0599, 0.4678, 0.4685], ["F", "9b", 0.1367, 0.7275, 0.3262]], "relaxed_in": "r²SCAN", "starting_structure": "a calculated one from the Alexandria database"}, "ground_state": {"method": "r²SCAN", "program": "dft", "energy_above_hull_meV_per_atom": 0, "magnetic_order": "none"}, "notes_on_the_results": {"notes": ["The valence band comes within 0.02 eV of its top at the zone-boundary point k = (0, 0, 1.5) too.", "Holes, whose edge lies at Γ: 130 mₑ in the ab plane and 250 along c, with a harmonic mean of 150. Their band comes within 0.02 eV of that edge at the zone-boundary point k = (0, 0, 1.5), where the gap counts as direct. Their density-of-states mass, with all bands and valleys, is 36.3 mₑ. At the edge's own wavevector, the next band lies 0.15 eV lower. Among the states within 0.1 eV of the edge, that vertical distance falls to about 0.14 eV."], "on_the_method": {"known_error": "We have no test on bands as narrow as its electrons' and holes', whose masses depend strongly on the functional, and whose real carriers often hop as small polarons."}}, "run_times": {"this_property": ["r²SCAN single point with band energies, 2 runs (10 atoms, 4×4×4 k-mesh): 10 s (bands at 60 k-points) and 26 s (bands at 75 k-points) on 4 vCPUs.", "r²SCAN single point with band energies, 2 runs (10 atoms, 4×4×4 k-mesh, bands at 320 k-points): 20 to 28 s each on 16 vCPUs (Intel Xeon).", "BoltzTraP2, band interpolation and Boltzmann transport (10 atoms, 6 bands, 103 irreducible k-points): 4 s on 4 vCPUs (AMD EPYC).", "Together these used 15 vCPU-minutes."]}}